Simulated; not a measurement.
{"formula": "HfAl2Ge", "space_group": "I4/mmm", "property": "surface energy and work function", "of": {"face": "(1 1 2)", "termination": "HfAl2Ge, with HfAl2Ge at 2.34 Å beneath it as cut"}, "method": {"name": "r²SCAN on a slab", "program": "dft", "known_error": "In our r²SCAN tests, work functions were 0.2 eV too low on average and up to 0.7 (37 faces of 16 crystals), and five elements' mean surface energies within 21% of measurement; compounds' are untested."}, "notes": ["The surface stress is rough: in our test on one face of a metal, it went from 0.8 to 1.9 N/m with the mesh and the thickness.", "The cut breaks 13.8 Al–Ge (2.98 Å), 13.8 Hf–Al (2.98 Å), 6.9 Al–Al (2.73 Å) and 6.9 Hf–Ge (2.73 Å) bonds per nm², for the two new faces together.", "The slab is bare and stoichiometric. A learned potential (PET-OMat) chose its cut and starting positions, from which r²SCAN relaxed it. A reconstruction may have been missed, and no other thickness was tried.", "The values leave out spin–orbit coupling."], "values": {"surface_energy_J_per_m2": 1.09, "work_function_eV": 4.31, "tensile_surface_stress_averaged_over_directions_N_per_m": 2.7, "outer_atoms_move_out_from_slab_middle_A": {"Hf": -0.06, "Al": 0.07, "Ge": 0.42}}, "structure": {"cell": {"a": 3.862, "c": 9.057}, "sites": [["Hf", "2a", 0, 0, 0], ["Al", "4d", 0, 0.5, 0.25], ["Ge", "2b", 0, 0, 0.5]], "relaxed_in": "r²SCAN", "starting_structure": "a calculated one from the Alexandria database", "slab": {"atoms": 28, "thickness_A": 16.4, "surface_cell": {"a": 5.29, "b": 5.46, "gamma": 90.0}}}, "ground_state": {"method": "r²SCAN", "program": "dft", "energy_above_hull_meV_per_atom": 33, "magnetic_order": "none"}, "run_times": {"this_property": ["The learned potential PET-OMat, first guess at the structure, which DFT may not use (4 atoms): 11 s on 4 vCPUs (AMD EPYC).", "The learned potential PET-OMat, screening and relaxations of candidate slabs, 3 runs (at most 112 atoms): from 19 s (1 face) to 3.4 min (12 faces) on 16 vCPUs (AMD EPYC), summing to 4.2 min.", "r²SCAN relaxation in a fixed cell (28 atoms, 49 k-points, cell with vacuum, 6 steps): 1.7 min on 4 vCPUs (AMD EPYC 9R45).", "r²SCAN relaxation in a fixed cell, 3 runs (cell with vacuum): from 20 s (12 atoms, 100 k-points, 6 steps) to 73 s (32 atoms, 35 k-points, 6 steps) on 16 vCPUs, summing to 1.9 min.", "r²SCAN single point, 6 runs: from 39 s (4 atoms, 2,940 k-points) to 2.2 min (28 atoms, 110 k-points, cell with vacuum) on 4 vCPUs (Intel Xeon), summing to 7.0 min.", "r²SCAN single point, 2 runs (cell with vacuum): 19 s (16 atoms, 196 k-points) and 1.8 min (32 atoms, 88 k-points) on 16 vCPUs.", "Together these used 2.8 vCPU-hours.", "These runs were for 4 cuts of its faces together."]}}